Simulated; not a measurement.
{"formula": "HfO2", "space_group": "P4_2/nmc", "property": "a dopant's or impurity's charge states, levels and formation energy", "of": {"defect": "Ti on Hf's site"}, "series": ["Guests on Hf's site in HfO2 (P4_2/nmc)", "Ti on Hf's site in different crystals"], "results": {"r²SCAN": {"method": {"name": "r²SCAN supercell at one k-point, searched from several starting structures in PBEsol, corrected for its size, and set against HSE06's band edges", "program": "VASP 6.6.1 for the supercells and the alignment of the band edges, and our DFT code for the host's permittivities, gap in HSE06 and competing phases, with our own scripts for the search, the relaxations and the size correction", "known_error": "As it's run here, against 45 measured levels of 3d metals on a site (19 in Si or Ge), this method was 0.21 eV off on average, or 17% of the gap (101% at worst), and mostly too high, where guessing mid-gap is 24% off. Any that it didn't find in the gap (8) count as at its edge. That missed our pass mark, since it often mistook the change from one guest to another. As it's run here, 30 levels of 3d metals were 0.19 eV from measured ones on average, or 22% of their mean depth, and mostly too high. Any that it didn't find in the gap (1) count as at its edge. The tests of the method as it's run here weren't blind: the calculation, and our rules for which values count, were refined after results on those cases had been seen, though nothing was fitted to them. With earlier builds and no larger supercell, a blind test passed our mark on 28 levels of Ti to Cu, nearly all in tetrahedral semiconductors, whose depths were 0.18 eV from measured ones on average (21% of the mean depth), though both in gaps of over 3.5 eV were 0.8 eV too high. Formation energies were checked only for 8 interstitial 3d metals in Si, and were 0.43 eV (16%) from measured ones on average, and mostly too low.", "formation_energies": "They are VASP's, and aren't shifted to our DFT code's, since no repeat in that code gave one. Only one of the host's elements is set by our DFT code's formation energy of the host. VASP's PAW files here are lighter, and on 247 binary compounds such files' formation energies differed from our DFT code's by 2% on average, but by up to 0.6 eV an ion in oxides."}, "values": {"stable_charges": null, "transition_levels": null, "formation_energy_with_fermi_level_at_valence_band_top_eV": null, "formation_energy_with_fermi_level_in_mid_gap_eV": null}}, "HSE06": {"method": {"name": "HSE06 supercell at one k-point, with the atoms relaxed from where r²SCAN left them after a search in PBEsol, and also from where the other hybrid did, and corrected for its size", "program": "Our DFT code, after the semilocal runs in VASP 6.6.1, with our own scripts for the search, the relaxations and the size correction", "known_error": "As it's run here, against 45 measured levels of 3d metals on a site (19 in Si or Ge), this method was 0.18 eV off on average, or 16% of the gap (101% at worst), where guessing mid-gap is 24% off. Any that it didn't find in the gap (7) count as at its edge. That missed our pass mark, since it often mistook the change from one guest to another. As it's run here, 30 levels of 3d metals were 0.18 eV from measured ones on average, or 21% of their mean depth. Any that it didn't find in the gap (5) count as at its edge. The tests of the method as it's run here weren't blind: the calculation, and our rules for which values count, were refined after results on those cases had been seen, though nothing was fitted to them."}, "values": {"stable_charges": null, "transition_levels": null}}, "DD-RSH-CAM": {"method": {"name": "DD-RSH-CAM supercell at one k-point, with the atoms relaxed from where r²SCAN left them after a search in PBEsol, and also from where the other hybrid did, and corrected for its size", "program": "Our DFT code, after the semilocal runs in VASP 6.6.1, with our own scripts for the search, the relaxations and the size correction", "known_error": "As it's run here, against 42 measured levels of 3d metals on a site (19 in Si or Ge), this method was 0.23 eV off on average, or 19% of the gap (89% at worst), where guessing mid-gap is 24% off. Any that it didn't find in the gap (7) count as at its edge. That missed our pass mark, since it often mistook the change from one guest to another. It gave no value for 3 more. As it's run here, 27 levels of 3d metals were 0.44 eV from measured ones on average, or 51% of their mean depth. We count that as a miss. Any that it didn't find in the gap (7) count as at its edge. It gave no value for 3 more, which may be the harder ones. The tests of the method as it's run here weren't blind: the calculation, and our rules for which values count, were refined after results on those cases had been seen, though nothing was fitted to them."}, "values": {"stable_charges": null, "transition_levels": null}}}, "explaining_quantities": {"about": "These are for the first supercell, and the charges that came out stable, except those whose energy is only an estimate. Each functional relaxes from the last one's structure, and stops once it's predicted to gain under 8 meV more (16 in r²SCAN, after its first step), so distances may be a few hundredths of an Å off its own minimum, or still the last one's. One k-point can split bonds that should be equal, by as much as 6% for a soft centre in a narrow gap, and so a splitting of that size doesn't show a real distortion. A guest's move off its site may be false too. Orbitals are Kohn–Sham ones at the supercell's one k-point, which misses the band edges, and count from that functional's own valence-band top with no correction for the cell's charge, so they aren't transition levels. The nearest atoms needn't all be bonded.", "host_band_edges_on_r²SCAN's_structure_with_the_mean_potentials_aligned": {"r²SCAN": {"valence_band_top_eV": 0.0, "conduction_band_bottom_eV": 5.25}, "HSE06": {"valence_band_top_eV": -0.68, "conduction_band_bottom_eV": 5.68}}, "r²SCAN": {"moments_and_shares": "within VASP's atomic spheres", "nearest_atoms_of_the_replaced_atom_Å": {"O": [2.05, 2.05, 2.05, 2.05, 2.39, 2.39, 2.39, 2.39]}, "by_charge": {"+2": {"is_settled": false, "nearest_atoms_Å": {"O": [1.86, 1.93, 1.96, 2.02, 2.08, 2.34, 2.47, 2.6]}, "guest_off_its_site_Å": 0.37, "largest_move_of_a_host_atom_Å": 1.22, "the_cell's_moment_μB": 0, "highest_filled_orbital": {"eV": 0.04, "percent_on_the_guest": 0}, "lowest_empty_orbital": {"eV": 3.89, "percent_on_the_guest": 85}}, "0": {"is_settled": false, "no_atom_moved_in_this_functional": true, "nearest_atoms_Å": {"O": [1.88, 1.88, 1.88, 1.88, 2.58, 2.59, 2.59, 2.59]}, "guest_off_its_site_Å": 0.0, "largest_move_of_a_host_atom_Å": 0.22, "the_cell's_moment_μB": 0, "highest_filled_orbital": {"eV": -0.09, "percent_on_the_guest": 0}, "lowest_empty_orbital": {"eV": 3.81, "percent_on_the_guest": 86}}, "-1": {"is_settled": false, "no_atom_moved_in_this_functional": true, "nearest_atoms_Å": {"O": [2.01, 2.01, 2.01, 2.01, 2.51, 2.51, 2.52, 2.52]}, "guest_off_its_site_Å": 0.0, "largest_move_of_a_host_atom_Å": 0.15, "the_cell's_moment_μB": 1, "moment_on_the_guest_μB": 0.91, "highest_filled_orbital": {"eV": 3.57, "percent_on_the_guest": 89}, "lowest_empty_orbital": {"eV": 4.28, "percent_on_the_guest": 88}}, "-2": {"is_settled": false, "nearest_atoms_Å": {"O": [2.18, 2.19, 2.19, 2.31, 2.39, 2.4, 3.01]}, "guest_off_its_site_Å": 0.22, "largest_move_of_a_host_atom_Å": 0.48, "the_cell's_moment_μB": 2, "moment_on_the_guest_μB": 1.57, "highest_filled_orbital": {"eV": 4.16, "percent_on_the_guest": 86}, "lowest_empty_orbital": {"eV": 5.13, "percent_on_the_guest": 3}}, "-4": {"is_settled": false, "nearest_atoms_Å": {"O": [2.08, 2.08, 2.12, 2.26, 2.45, 2.62, 2.78], "Hf": [2.7]}, "guest_off_its_site_Å": 0.62, "largest_move_of_a_host_atom_Å": 0.53, "the_cell's_moment_μB": 0, "highest_filled_orbital": {"eV": 4.01, "percent_on_the_guest": 56}, "lowest_empty_orbital": {"eV": 5.15, "percent_on_the_guest": 39}}}}, "HSE06": {"moments_and_shares": "Hirshfeld's and Voronoi's, in our DFT code", "nearest_atoms_of_the_replaced_atom_Å": {"O": [2.06, 2.06, 2.06, 2.07, 2.38, 2.38, 2.38, 2.38]}, "by_charge": {"+2": {"is_settled": false, "nearest_atoms_Å": {"O": [1.84, 1.91, 1.94, 2.01, 2.05, 2.32, 2.47, 2.59]}, "guest_off_its_site_Å": 0.39, "largest_move_of_a_host_atom_Å": 1.26, "the_cell's_moment_μB": 0, "highest_filled_orbital": {"eV": 0.07, "percent_on_the_guest": 0}, "lowest_empty_orbital": {"eV": 5.34, "percent_on_the_guest": 73}}, "0": {"is_settled": false, "nearest_atoms_Å": {"O": [1.87, 1.87, 1.87, 1.87, 2.57, 2.57, 2.58, 2.58]}, "guest_off_its_site_Å": 0.0, "largest_move_of_a_host_atom_Å": 0.21, "the_cell's_moment_μB": 0, "highest_filled_orbital": {"eV": -0.06, "percent_on_the_guest": 0}, "lowest_empty_orbital": {"eV": 5.31, "percent_on_the_guest": 76}}, "-1": {"is_settled": false, "nearest_atoms_Å": {"O": [2.01, 2.01, 2.02, 2.01, 2.49, 2.49, 2.5, 2.5]}, "guest_off_its_site_Å": 0.01, "largest_move_of_a_host_atom_Å": 0.14, "the_cell's_moment_μB": 1, "moment_on_the_guest_μB": 0.89, "highest_filled_orbital": {"eV": 2.86, "percent_on_the_guest": 80}, "lowest_empty_orbital": {"eV": 5.9, "percent_on_the_guest": 74}}, "-2": {"is_settled": false, "nearest_atoms_Å": {"O": [2.19, 2.19, 2.19, 2.2, 2.43, 2.44, 2.45, 2.48]}, "guest_off_its_site_Å": 0.02, "largest_move_of_a_host_atom_Å": 0.2, "the_cell's_moment_μB": 2, "moment_on_the_guest_μB": 1.69, "highest_filled_orbital": {"eV": 4.2, "percent_on_the_guest": 82}, "lowest_empty_orbital": {"eV": 6.53, "percent_on_the_guest": 0}}, "-4": {"is_settled": false, "nearest_atoms_Å": {"O": [2.15, 2.16, 2.18, 2.2, 2.41, 2.43, 2.43, 2.6]}, "guest_off_its_site_Å": 0.09, "largest_move_of_a_host_atom_Å": 0.58, "the_cell's_moment_μB": 0, "moment_on_the_guest_μB": -1.58, "highest_filled_orbital": {"eV": 4.85, "percent_on_the_guest": 0}, "lowest_empty_orbital": {"eV": 5.68, "percent_on_the_guest": 7}}}}, "DD-RSH-CAM": {"moments_and_shares": "Hirshfeld's and Voronoi's, in our DFT code", "nearest_atoms_of_the_replaced_atom_Å": {"O": [2.06, 2.06, 2.06, 2.06, 2.38, 2.38, 2.38, 2.39]}, "by_charge": {"+2": {"is_settled": false, "nearest_atoms_Å": {"O": [1.83, 1.9, 1.93, 2.01, 2.04, 2.34, 2.5, 2.58]}, "guest_off_its_site_Å": 0.4, "largest_move_of_a_host_atom_Å": 1.27, "the_cell's_moment_μB": 0, "highest_filled_orbital": {"eV": 0.05, "percent_on_the_guest": 0}, "lowest_empty_orbital": {"eV": 6.62, "percent_on_the_guest": 71}}, "0": {"is_settled": false, "nearest_atoms_Å": {"O": [1.86, 1.86, 1.86, 1.86, 2.58, 2.58, 2.58, 2.58]}, "guest_off_its_site_Å": 0.0, "largest_move_of_a_host_atom_Å": 0.22, "the_cell's_moment_μB": 0, "highest_filled_orbital": {"eV": -0.07, "percent_on_the_guest": 0}, "lowest_empty_orbital": {"eV": 6.61, "percent_on_the_guest": 74}}, "-1": {"is_settled": false, "nearest_atoms_Å": {"O": [2.01, 2.01, 2.01, 2.01, 2.49, 2.5, 2.5, 2.51]}, "guest_off_its_site_Å": 0.01, "largest_move_of_a_host_atom_Å": 0.14, "the_cell's_moment_μB": 1, "moment_on_the_guest_μB": 0.9, "highest_filled_orbital": {"eV": 2.29, "percent_on_the_guest": 78}, "lowest_empty_orbital": {"eV": 7.22, "percent_on_the_guest": 63}}, "-2": {"is_settled": false, "nearest_atoms_Å": {"O": [2.18, 2.2, 2.21, 2.21, 2.43, 2.43, 2.44, 2.5]}, "guest_off_its_site_Å": 0.02, "largest_move_of_a_host_atom_Å": 0.21, "the_cell's_moment_μB": 2, "moment_on_the_guest_μB": 1.72, "highest_filled_orbital": {"eV": 3.98, "percent_on_the_guest": 83}, "lowest_empty_orbital": {"eV": 7.57, "percent_on_the_guest": 0}}, "-4": {"is_settled": false, "nearest_atoms_Å": {"O": [2.15, 2.16, 2.19, 2.22, 2.41, 2.44, 2.45, 2.6]}, "guest_off_its_site_Å": 0.08, "largest_move_of_a_host_atom_Å": 0.57, "the_cell's_moment_μB": 0, "moment_on_the_guest_μB": -1.65, "highest_filled_orbital": {"eV": 5.19, "percent_on_the_guest": 0}, "lowest_empty_orbital": {"eV": 6.71, "percent_on_the_guest": 3}}}}}, "structure": {"host": {"relaxed_in": "r²SCAN", "relaxed_by": "our DFT code", "origin_choice": 2, "cell": {"a": 3.576, "c": 5.202}, "sites": [["Hf", "2a", 0.75, 0.25, 0.75], ["O", "4d", 0.25, 0.25, 0.0538]], "starting_structure": "a calculated one from the Materials Project"}, "defect_in_r²SCAN": {"supercell_vectors_Å": [[3.576, 7.153, -5.202], [3.576, 7.153, 5.202], [7.153, -3.576, -5.202]], "the_16_nearest_atoms_from_the_guest_by_charge_Å": {"+2, not settled": [["O", 1.46, 0.08, -1.15], ["O", -0.17, -1.71, 0.88], ["O", -0.23, 1.74, 0.88], ["O", -2.02, 0.02, 0.06], ["O", 1.52, 0.02, 1.42], ["O", -0.41, -1.56, -1.7], ["O", -0.43, 1.74, -1.7], ["O", -2.1, 0.04, 1.54], ["Hf", 3.33, 0.07, -0.17], ["Hf", 1.45, 1.82, 2.43], ["Hf", 1.44, -1.78, 2.48], ["Hf", 1.42, -1.7, -2.71], ["Hf", -0.34, -3.51, -0.15], ["Hf", 1.37, 1.81, -2.72], ["Hf", -0.43, 3.54, -0.14], ["O", 3.3, -1.73, 0.87]], "0, not settled": [["O", 0.0, 1.64, 0.93], ["O", 0.01, -1.64, 0.93], ["O", 1.64, 0.0, -0.93], ["O", -1.64, -0.01, -0.93], ["O", -1.99, 0.0, 1.65], ["O", 0.0, -1.99, -1.66], ["O", 1.99, -0.01, 1.66], ["O", 0.0, 2.0, -1.66], ["Hf", -3.53, 0.0, 0.03], ["Hf", 3.53, 0.0, 0.03], ["Hf", 0.0, 3.53, -0.03], ["Hf", 0.0, -3.53, -0.03], ["Hf", -1.8, -1.78, 2.61], ["Hf", 1.8, 1.78, 2.61], ["Hf", -1.78, 1.8, -2.62], ["Hf", 1.78, -1.8, -2.62]], "-1, not settled": [["O", 0.01, 1.74, 1.01], ["O", 0.0, -1.74, 1.01], ["O", -1.74, -0.01, -1.02], ["O", 1.74, 0.01, -1.02], ["O", -1.93, 0.0, 1.6], ["O", 1.94, 0.0, 1.6], ["O", 0.0, 1.94, -1.61], ["O", 0.0, -1.94, -1.61], ["Hf", -3.53, 0.01, 0.0], ["Hf", 3.53, -0.01, 0.0], ["Hf", 0.01, 3.53, 0.0], ["Hf", -0.01, -3.53, 0.0], ["Hf", -1.77, -1.78, 2.59], ["Hf", 1.77, 1.78, 2.59], ["Hf", 1.78, 1.79, -2.59], ["Hf", -1.78, -1.79, -2.59]], "-2, not settled": [["O", 1.98, -0.24, -0.75], ["O", -1.87, -0.07, -1.12], ["O", 0.28, 1.74, 1.3], ["O", 0.32, -1.77, 1.26], ["O", 0.2, 1.84, -1.39], ["O", -1.76, 0.04, 1.61], ["O", 0.06, -1.92, -1.45], ["O", 2.31, 0.02, 1.93], ["Hf", -3.41, 0.21, 0.18], ["Hf", -1.57, 1.81, -2.47], ["Hf", 0.28, 3.43, 0.21], ["Hf", 1.92, -1.69, -2.35], ["Hf", 0.16, -3.47, 0.11], ["Hf", -1.41, -1.66, 2.77], ["Hf", -1.64, -1.71, -2.62], ["Hf", -1.61, 1.83, 2.67]], "-4, not settled": [["O", 0.61, 1.9, 0.58], ["O", -1.38, -0.23, -1.54], ["O", 0.27, -2.0, 0.66], ["O", -1.95, -0.37, 1.08], ["O", 2.23, -0.17, 1.0], ["O", 2.03, -0.12, -1.65], ["Hf", -1.29, 1.48, 1.85], ["O", 0.21, 1.84, -2.08], ["O", 0.45, -2.16, -2.09], ["Hf", -1.35, -1.95, 2.2], ["Hf", -3.22, -0.16, -0.61], ["Hf", 2.02, 1.59, 2.07], ["Hf", 2.05, -1.91, 2.05], ["Hf", 0.16, 3.47, -0.63], ["Hf", 0.36, -3.65, -0.59], ["O", 0.32, 1.79, 3.24]]}}}, "notes": {"on all the methods": ["Charges from +2 to −4 were calculated, in a supercell of 60 atoms whose images lie 9.5 Å apart. There, at one mean-value k-point, away from Γ, VASP relaxed 32 defect structures with PBEsol, and then, with r²SCAN, the best at each charge that the defect held. A relaxation stops, often at its first step in the second functional, once it is predicted to gain under 4 meV more in the first or 8 meV in the second (16 after its first step), and that gain is counted. One that runs out of steps may have up to 50 meV left. The size correction (after Kumagai and Oba) uses a static permittivity of 17 to 175 by axis.", "An electron that might trap itself beside it wasn't sought.", "This Ti has no valence electron left to give once the defect's charge is 0, so at +2 the further holes are on the host's atoms.", "Only the nearest neighbours are listed, so longer bonds may be left out.", "Every value leaves out spin–orbit coupling, which in r²SCAN hardly changes the host's gap.", "The host was relaxed with its symmetry kept. On a coarser k-mesh that both codes took, VASP's gap with the supercell's PAW files differs from our DFT code's in HSE06 by −0.059 eV (−0.9%), and in DD-RSH-CAM by −0.156 eV (−2.1%). The conduction-band bottom is set by our DFT code's gap, so depths below it from VASP's cells would change by as much against VASP's own.", "DD-RSH-CAM's share of exact exchange comes from the electronic permittivity in r²SCAN, and wasn't made self-consistent. Fitted to the screening in the random-phase approximation on r²SCAN's bands, its inverse range is 1.53 Å⁻¹.", "The search can miss a lower structure. In the quickest 59 settled defects of a random sample, twelve further random starting structures at each charge that they held lowered the least energy at some Fermi level by over 0.1 eV in 8, in r²SCAN's first supercell, and by up to 1.3 eV (26% of that gap). This record's search had no such random structures.", "To scale any error here, 0.1 eV is 1.6% of this crystal's gap in HSE06. The tests and other runs of ours that the methods' notes cite mostly used earlier builds of the programs."], "on r²SCAN": ["The band edges are HSE06's, by our DFT code, 6.4 eV apart, with the top placed by VASP. Aligned by the mean electrostatic potential, HSE06's valence-band top lies 0.68 eV below r²SCAN's, and its conduction-band bottom 0.43 eV above r²SCAN's, whose gap is 5.25 eV with the supercell's settings. Unless it is said below, a deep level stays put while those edges move, so its depth changes by that edge's shift.", "The defect's levels aren't settled, since at a charge of −3 and −4 a rearrangement reached the far half of the cell. Started from the same rearrangement, the perfect supercell gains nothing that matters in PBEsol, so the rearrangement is the defect's own, and reaches too far for this cell.", "The study goes on without counting those runs of the defect, so none of the numbers below is settled. That leaves no calculated state at a charge of −3, though one there may be stable. It may lie far lower, so any formation energy below may be far too high, and any charge beyond those that were calculated is a guess. As the Fermi level rises through the gap, the defect's charge goes from +2 to 0, then −1, then −2, then −4. (+2/0) lies 1.30 eV above the valence-band top and 5.07 eV below the conduction-band bottom. Whatever that state's energy, the charges −2 and −4 cross 5.78 eV above the valence-band top and 0.58 eV below the conduction-band bottom. The charge of −2 may not be stable at all, since the state at a charge of −3 may lie lower.", "At a charge of 0, it has 5 O at 1.88 to 2.58 Å, where Hf had 8 O at 2.06 to 2.39 Å (of which 3 O are now 2.59 Å away). At a charge of −1, with one unpaired electron and 95% of the atoms' spin on one Ti, it has 8 O at 2.01 to 2.52 Å, where Hf had 8 O at 2.06 to 2.39 Å. At a charge of +2, it has 7 O at 1.86 to 2.47 Å, where Hf had 8 O at 2.06 to 2.39 Å (of which 1 O is now 2.60 Å away), and lies 0.4 Å off the site, and one O atom has moved 1.2 Å off its site, and two O have formed a bond of 1.48 Å. At a charge of −4, it has 5 O at 2.08 to 2.45 Å, where Hf had 8 O at 2.06 to 2.39 Å (of which 3 O are now 2.62 to 3.04 Å away), and lies 0.6 Å off the site.", "Where the energy is below zero, the defect would form until it had moved the Fermi level.", "Its luminescence isn't settled, since its levels aren't, so these numbers are only for information. The atoms then move, by 2.8 amu^½ Å in mass-weighted distance, and give 1.08 eV to phonons, so the emission peaks at 3.13 eV. Of that relaxation, 0.44 eV is the correction for the cell's size, mostly for the ions' polarisation beyond it. The motion and its forces are only those within the cell. By the forces that set off that motion, the phonons' mean energy is 64 meV, and so the Huang–Rhys factor is 17. That makes the band 0.62 eV wide at half its height in the cold, and 0.67 eV at 300 K. The two states' parabolas cross 2.3 eV up, which is the classical barrier to capture without light. Any error in HSE06's gap passes into these energies.", "At a charge of −3 and −4 at least one starting structure didn't settle, or moved atoms too far out for this cell, and is left out. Where Ti has a partly filled d or f shell, its levels are less sure, since r²SCAN misplaces such a shell. The search stops at a charge of −4, though the defect may have room for more electrons. So a level may be missing, and the formation energy too high where the Fermi level is high.", "These further numbers aren't settled. States at a charge of −3 and −4 aren't counted, since a rearrangement reached the far half of the cell. If they are counted, then by r²SCAN's own states, at +2, +1, 0, −1, −2, −3 and −4, without the trapped one, (−2/−3) lies 1.11 eV below the conduction-band bottom, and (−3/−4) lies 0.20 eV below the conduction-band bottom.", "The chemical potentials rest on energies at 0 K in r²SCAN, by our DFT code, of the elements, the host and any competing phases, each relaxed within its symmetry and searched for lower magnetic states in small cells. Those phases were picked from lists of known and predicted crystals by earlier calculations and learned potentials' estimates, so one may have been missed. Unmeasured cells that seem to be only the host with a little of the guest weren't counted.", "The formation energy depends only on the difference between the two chemical potentials, and other pairs may give the same."], "on HSE06": ["The defect's levels aren't settled, since at a charge of −3 and −4 a rearrangement reached the far half of the cell. Started from the same rearrangement, the perfect supercell gains nothing that matters in PBEsol, so the rearrangement is the defect's own, and reaches too far for this cell. The study goes on without counting those runs of the defect, so none of the numbers below is settled. That leaves no calculated state at a charge of −3, though one there may be stable. It may lie far lower, so any formation energy below may be far too high, and any charge beyond those that were calculated is a guess.", "Our DFT code then relaxed the perfect cell and ten of the defect's structures in HSE06, on the same lattice. The perfect cell's atoms moved by up to 0.02 Å, which gained 0.04 eV, and the defect's structures were given the same moves beforehand. The valence-band top and the gap of 6.33 eV are HSE06's by our DFT code for the crystal's own cell, whose atoms were relaxed likewise, but on a k-mesh and with its symmetry kept. That narrowed the gap by 0.03 eV.", "At each structure's end our DFT code searched for a lower electronic state, with the net spin free. The atoms were held in that search, so it can miss a state that is lower only once they have moved. For the states that count it found none more than 0.03 eV lower.", "At a charge of −4 the defect was also relaxed from the structure and spin that it has in DD-RSH-CAM, which gave the state that counts, whose gain on relaxing is from there.", "Whatever that state's energy, the charges −2 and −4 cross 5.74 eV above the valence-band top and 0.60 eV below the conduction-band bottom. The charge of −2 may not be stable at all, since the state at a charge of −3 may lie lower.", "At a charge of 0, it has 5 O at 1.87 to 2.57 Å, where Hf had 8 O at 2.07 to 2.38 Å (of which 3 O are now 2.58 Å away). At a charge of −1, with one unpaired electron and 88% of the atoms' spin on one Ti, it has 8 O at 2.01 to 2.50 Å, where Hf had 8 O at 2.07 to 2.38 Å. At a charge of +2, it has 7 O at 1.84 to 2.47 Å, where Hf had 8 O at 2.07 to 2.38 Å (of which 1 O is now 2.59 Å away), and lies 0.4 Å off the site, and one O atom has moved 1.3 Å off its site, and two O have formed a bond of 1.44 Å. At a charge of −2, with two unpaired electrons and 85% of the atoms' spin on one Ti, it has 8 O at 2.19 to 2.48 Å, where Hf had 8 O at 2.07 to 2.38 Å. At a charge of −4, it has 8 O at 2.15 to 2.60 Å, where Hf had 8 O at 2.07 to 2.38 Å.", "The defect's own relaxation in HSE06 gained 0.07 eV at +2, 0.07 eV at +1, 0.03 eV at 0, 0.01 eV at −1, 0.21 eV at −2 and 0.02 eV at −4.", "At a charge of −1 the defect can capture a hole from the valence-band top, which frees 4.00 eV. Its luminescence isn't settled, since its levels aren't, so these numbers are only for information. The atoms then move, by 2.9 amu^½ Å in mass-weighted distance, and give 1.32 eV to phonons, so the emission peaks at 2.68 eV. Of that relaxation, 0.45 eV is the correction for the cell's size, mostly for the ions' polarisation beyond it. The motion and its forces are only those within the cell. By the forces that set off that motion, the phonons' mean energy is 63 meV, and so the Huang–Rhys factor is 21. That makes the band 0.68 eV wide at half its height in the cold, and 0.74 eV at 300 K. The two states' parabolas cross 1.4 eV up, which is the classical barrier to capture without light. Any error in HSE06's gap passes into these energies.", "At a charge of −3 and −4 at least one starting structure didn't settle, or moved atoms too far out for this cell, and is left out. Where Ti has a partly filled d or f shell, its levels are less sure, since its starting structures and spins come from semilocal functionals, and a hybrid too can misplace such a shell. The search stops at a charge of −4, though the defect may have room for more electrons. So a level may be missing where the Fermi level is high.", "These further numbers aren't settled. States at a charge of −3 and −4 aren't counted, since a rearrangement reached the far half of the cell before the hybrid's own relaxation. If they are counted, then by HSE06's own states, at +2, +1, 0, −1, −2, −3 and −4, (−2/−3) lies 0.74 eV below the conduction-band bottom, (−3/−4) lies 0.45 eV below the conduction-band bottom and the uncounted state at a charge of −4 misses being stable by 0.49 eV."], "on DD-RSH-CAM": ["The defect's levels aren't settled, since at a charge of −3 and −4 a rearrangement reached the far half of the cell. Started from the same rearrangement, the perfect supercell gains nothing that matters in PBEsol, so the rearrangement is the defect's own, and reaches too far for this cell. The study goes on without counting those runs of the defect, so none of the numbers below is settled. That leaves no calculated state at a charge of −3, though one there may be stable. It may lie far lower, so any formation energy below may be far too high, and any charge beyond those that were calculated is a guess.", "Our DFT code then relaxed the perfect cell and ten of the defect's structures in DD-RSH-CAM, on the same lattice. The perfect cell's atoms moved by up to 0.02 Å, which gained 0.02 eV, and the defect's structures were given the same moves beforehand. The valence-band top and the gap of 7.35 eV are DD-RSH-CAM's by our DFT code for the crystal's own cell, whose atoms were relaxed likewise, but on a k-mesh and with its symmetry kept. That narrowed the gap by 0.01 eV. DD-RSH-CAM's share of exact exchange falls from 100% at short range to 21% at long range, which is the inverse of the crystal's electronic permittivity, and is half way between at 0.3 Å. Where a band edge is made of d levels whose shell isn't full, DD-RSH-CAM's gap can be far too wide: by 1 to 3 eV in the monoxides from MnO to NiO (Liu et al., 2020, J. Phys.: Condens. Matter 32, 015502). In our tests it is 0.7 eV too wide in TiO₂, whose shell is empty, and in LiCoO₂, whose cobalt has no moment, it is 6.5 eV where HSE06 gives 4.2.", "At each structure's end our DFT code searched for a lower electronic state, with the net spin free. The atoms were held in that search, so it can miss a state that is lower only once they have moved. At a charge of −4 the state that counts is that search's, with opposed moments and no net spin, and lies 1.09 eV below the state with no net spin from which the search began, which is part of its gain on relaxing.", "At a charge of −4 the defect was also relaxed from the structure and spin that it has in HSE06, which gave no clearly lower state that it holds tightly.", "It takes more than one electron at once (negative U), and there the charge +1 lies 0.71 eV higher. (0/−1) lies 4.40 eV above the valence-band top and 2.95 eV below the conduction-band bottom. (−1/−2) lies 5.70 eV above the valence-band top and 1.65 eV below the conduction-band bottom. (−2/−4) isn't settled: at a charge of −3, a state that holds its hole may be missing. Whatever that state's energy, the charges −2 and −4 cross 6.41 eV above the valence-band top and 0.93 eV below the conduction-band bottom. The charge of −2 may not be stable at all, since the state at a charge of −3 may lie lower.", "That puts (+2/0) 5.07 eV, (0/−1) 2.15 eV and (−1/−2) 1.33 eV below HSE06's conduction-band bottom.", "At a charge of 0, it has 5 O at 1.86 to 2.58 Å, where Hf had 8 O at 2.07 to 2.38 Å (of which 3 O are now 2.58 Å away). At a charge of −1, with one unpaired electron and 89% of the atoms' spin on one Ti, it has 8 O at 2.01 to 2.51 Å, where Hf had 8 O at 2.07 to 2.38 Å. At a charge of +2, it has 7 O at 1.83 to 2.50 Å, where Hf had 8 O at 2.07 to 2.38 Å (of which 1 O is now 2.58 Å away), and lies 0.4 Å off the site, and one O atom has moved 1.3 Å off its site, and two O have formed a bond of 1.42 Å. At a charge of −2, with two unpaired electrons and 87% of the atoms' spin on one Ti, it has 8 O at 2.18 to 2.50 Å, where Hf had 8 O at 2.07 to 2.38 Å. At a charge of −4, it has 8 O at 2.15 to 2.60 Å, where Hf had 8 O at 2.07 to 2.38 Å.", "The defect's own relaxation in DD-RSH-CAM gained 0.11 eV at +2, 0.13 eV at +1, 0.04 eV at 0, 0.01 eV at −1, 0.25 eV at −2 and 1.19 eV at −4.", "At a charge of −1 the defect can capture a hole from the valence-band top, which frees 4.40 eV. Its luminescence isn't settled, since its levels aren't, so these numbers are only for information. The atoms then move, by 3.0 amu^½ Å in mass-weighted distance, and give 1.45 eV to phonons, so the emission peaks at 2.95 eV. Of that relaxation, 0.46 eV is the correction for the cell's size, mostly for the ions' polarisation beyond it. The motion and its forces are only those within the cell. By the forces that set off that motion, the phonons' mean energy is 64 meV, and so the Huang–Rhys factor is 23. That makes the band 0.72 eV wide at half its height in the cold, and 0.78 eV at 300 K. The two states' parabolas cross 1.5 eV up, which is the classical barrier to capture without light. Any error in DD-RSH-CAM's gap passes into these energies.", "At a charge of −3 and −4 at least one starting structure didn't settle, or moved atoms too far out for this cell, and is left out. Where Ti has a partly filled d or f shell, its levels are less sure, since its starting structures and spins come from semilocal functionals, and a hybrid too can misplace such a shell. The search stops at a charge of −4, though the defect may have room for more electrons. So a level may be missing where the Fermi level is high.", "These further numbers aren't settled. States at a charge of −3 and −4 aren't counted, since a rearrangement reached the far half of the cell before the hybrid's own relaxation. If they are counted, then by DD-RSH-CAM's own states, at +2, +1, 0, −1, −2, −3 and −4, (−2/−3) lies 0.99 eV below the conduction-band bottom, (−3/−4) lies 0.88 eV below the conduction-band bottom and the uncounted state at a charge of −4 misses being stable by 0.96 eV."]}, "run_times": ["HSE06 single point, with a search for lower states, in our DFT code, 2 runs (60 atoms): 213 to 285 s each on 8 vCPUs (AMD EPYC, Intel Xeon).", "HSE06 relaxation, with a search for lower states, in our DFT code, 12 runs (60 atoms): 189 to 3,395 s each on 8 vCPUs (AMD EPYC, Intel Xeon).", "HSE06 band edges of the host in our DFT code (6 atoms): 10 s on 16 vCPUs (AMD EPYC).", "HSE06 relaxation of the host's own cell in our DFT code (6 atoms): 26 s on 8 vCPUs (Intel Xeon).", "HSE06 band edges of the host in our DFT code (6 atoms): 33 s on 8 vCPUs (Intel Xeon).", "DD-RSH-CAM single point, with a search for lower states, in our DFT code, 2 runs (60 atoms): 292 to 470 s each on 8 vCPUs (AMD EPYC, Intel Xeon).", "DD-RSH-CAM relaxation, with a search for lower states, in our DFT code, 12 runs (60 atoms): 292 to 6,602 s each on 8 vCPUs (AMD EPYC, Intel Xeon).", "DD-RSH-CAM band edges of the host in our DFT code (6 atoms): 11 s on 16 vCPUs (AMD EPYC).", "DD-RSH-CAM relaxation of the host's own cell in our DFT code (6 atoms): 35 s on 8 vCPUs (AMD EPYC).", "DD-RSH-CAM band edges of the host in our DFT code (6 atoms): 24 s on 8 vCPUs (AMD EPYC)."]}